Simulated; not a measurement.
{"formula": "Ca2LaPt9", "space_group": "R-3m", "property": "orbital make-up of the electronic states", "method": {"name": "r²SCAN, with Löwdin's projections of the states", "program": "our DFT code", "known_error": "In our tests on 61 crystals, our DFT code and VASP agreed within 0.05 eV on a centre and 1 point on a share nine times in ten, but another choice of orbitals often changes a share by 10 to 60% of itself, and typically moves a centre by 0.1 eV, or by 0.3 for an early metal's d and 0.7 for a metal's p."}, "notes": ["Our DFT code projects the states on free atoms' orbitals, made orthogonal by Löwdin's method, and our own script averages over energy, so counts and shares are approximate.", "A shell's centre is the mean energy of the middle 80% of its filled states, over all its element's atoms, and its marks are the means around their 10% and 90% points. Its count includes its share of the bonds, so a formally empty shell has one too.", "Energies are from the Fermi level, and states are counted down to −12 eV, or −17 for La 5d. A shell may have gaps between its marks, so its centre is a mean and needn't be a level. Weight in a distant band can pull a mark far out, and the centre too.", "Densities of states are of both spins, and are converged to about 5%, except beside narrow peaks and in dips. Those at the Fermi level are averaged over about 0.1 eV, so beside a steep edge they take in its tail.", "The rest of the states lies in shells that aren't named, such as most elements' outer s, or in no orbital, as between the atoms. Most metals' empty p shells aren't projected on, so their neighbours' counts and shares take in part of that weight.", "The empty d shell of Ca is projected on for the shares, and not for the counts.", "The d shells of Ca and La are wide enough to take in part of the neighbours' states, so their weight in the filled states and at the Fermi level can be too high.", "The f shell of La is empty in the free atom, so its count is mixed in from other states, and its weight in the filled states and at the Fermi level depends much on the projection.", "These states are calculated without spin–orbit coupling, which would split Pt 5d."], "structure": {"cell": {"a": 5.4, "c": 26.542}, "sites": [["Ca", "6c", 0, 0, 0.1425], ["La", "3a", 0, 0, 0], ["Pt", "3b", 0, 0, 0.5], ["Pt", "6c", 0, 0, 0.3326], ["Pt", "18h", 0.1653, 0.8347, 0.2486]], "relaxed_in": "r²SCAN", "starting_structure": "a calculated one from the Open Quantum Materials Database"}, "values": {"filled_shells": {"La 5d": {"electrons_per_atom": 2.0, "centre_eV": -3.43, "lower_mark_eV": -6.1, "upper_mark_eV": -0.9}, "La 4f": {"electrons_per_atom": 0.2, "centre_eV": -2.35, "lower_mark_eV": -5.0, "upper_mark_eV": -0.6}, "Pt 5d": {"electrons_per_atom": 9.0, "centre_eV": -3.34, "lower_mark_eV": -5.6, "upper_mark_eV": -1.2}}, "states_at_the_fermi_level_per_eV_per_atom": 0.59, "mean_states_per_eV_per_atom_in_ranges_from_the_fermi_level": {"−1.5 to 0 eV": 0.81, "−0.3 to 0 eV": 0.53, "0 to 0.3 eV": 0.69, "0 to 1.5 eV": 0.45}, "shares_at_the_fermi_level_percent": {"Pt 5d": 70, "La 5d": 5, "Ca 3d": 4, "La 4f": 1, "the rest": 20}, "states_at_the_fermi_level_per_eV_per_atom_of_its_element": {"Ca 3d": 0.14, "La 5d": 0.37, "La 4f": 0.058, "Pt 5d": 0.55}}, "ground_state": {"method": "r²SCAN", "program": "our DFT code", "energy_above_hull_meV_per_atom": 1, "magnetic_order": "none"}, "notes_on_the_results": {"notes": ["Within 1.5 eV of the Fermi level the density of states, per eV and atom and averaged over about 0.1 eV, is highest (1.48) at −1.35 eV. Within 1.5 eV of the Fermi level it is lowest (0.25) at +0.85 eV."]}, "run_times": {"this_property": ["Our DFT code, r²SCAN single point with density of states, 2 runs (12 atoms, 8×8×8 k-mesh, 14×14×14 k-mesh for the density of states): 40 to 44 s each on 16 vCPUs (AMD EPYC).", "Of these, the runs added for the analysis of the shells (methods run: r²SCAN) used 11 vCPU-minutes.", "Of these, the runs added for the analysis of the Fermi level (methods run: r²SCAN) used 12 vCPU-minutes.", "A calculation may also rest on runs that weren't added for it."]}}